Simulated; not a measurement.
{"material": "amorphous Si₆₁Bi₃₉ oxide", "nominal_atomic_percent": {"Bi": 13.9, "O": 64.35, "Si": 21.75}, "how_its_cells_were_made": "The learned potential PET-MAD-S 1.6 cooled 6 melts of about 101 atoms (starting temperature 3800 to 4200 K) at 84 to 91 K/ps, with its pressure corrected to DFT's, to 45% of their starting temperature, and then to 300 K in a few ps. VASP, in r²SCAN+rVV10 without spin, then relaxed each glass's atoms and volume at 0 K. Springs kept the hot anions from pairing. So fast a quench leaves more disorder than a real glass has, and the composition may really crystallise or unmix.", "cell": "Number 2 of 6. One cell's values scatter about the glass's.", "atoms_in_the_cell": {"Bi": 14, "O": 65, "Si": 22}, "structure": {"method": "A learned potential's quench, last relaxed in r²SCAN+rVV10 by our DFT code.", "cubic_cell_side_angstrom": 11.327, "positions_angstrom": {"Bi": [[3.7, 1.06, 2.91], [0.17, 11.22, 3.99], [10.67, 9.13, 7.53], [4.43, 0.62, 10.25], [2.54, 8.01, 2.13], [10.75, 7.13, 4.48], [3.52, 4.8, 0.32], [1.02, 1.73, 0.71], [5.85, 3.71, 4.28], [5.3, 7.69, 5.77], [11.08, 6.52, 11.32], [2.62, 1.98, 7.5], [8.58, 0.78, 1.49], [6.31, 4.29, 9.14]], "O": [[5.47, 11.11, 2.37], [2.33, 4.17, 3.59], [8.99, 4.69, 0.62], [2.72, 8.25, 4.19], [2.42, 6.04, 7.89], [9.29, 8.74, 5.52], [2.87, 8.8, 6.62], [0.06, 4.79, 7.71], [8.67, 4.31, 3.27], [7.67, 9.47, 0.81], [6.74, 6.16, 6.13], [4.18, 5.86, 9.87], [10.06, 2.55, 7.88], [1.18, 2.66, 8.94], [0.22, 7.34, 7.92], [1.18, 10.08, 8.26], [8.15, 11.1, 5.63], [5.64, 8.9, 7.49], [6.05, 11.11, 9.11], [0.46, 8.99, 5.59], [9.36, 2.91, 5.4], [6.62, 5.36, 2.0], [6.24, 7.31, 0.26], [5.28, 9.69, 0.03], [8.45, 9.9, 3.29], [2.11, 10.8, 4.87], [4.27, 5.16, 5.09], [11.14, 3.88, 3.77], [8.24, 4.44, 7.31], [7.48, 5.88, 9.75], [4.14, 2.35, 8.89], [7.39, 2.96, 1.54], [2.24, 3.73, 6.35], [4.04, 2.66, 4.84], [1.79, 6.28, 10.53], [9.67, 1.77, 3.07], [5.67, 0.12, 6.52], [0.51, 9.42, 2.82], [4.33, 6.17, 1.73], [5.0, 8.36, 2.31], [0.5, 8.53, 0.39], [6.62, 1.69, 4.57], [5.99, 1.36, 0.15], [6.63, 9.03, 4.9], [7.28, 7.53, 2.62], [1.24, 1.11, 2.72], [5.48, 3.93, 11.22], [8.58, 7.13, 7.74], [7.89, 3.16, 9.95], [3.2, 10.07, 1.66], [9.41, 5.9, 5.53], [10.49, 4.03, 10.01], [3.03, 8.27, 9.2], [3.75, 10.63, 8.15], [7.33, 8.57, 9.64], [0.95, 3.75, 1.33], [3.14, 1.77, 0.87], [0.96, 6.2, 5.61], [0.74, 6.07, 2.49], [9.69, 2.08, 0.22], [7.58, 1.93, 7.04], [10.39, 10.83, 1.2], [9.65, 7.52, 10.08], [4.99, 2.89, 2.31], [9.72, 8.22, 1.8]], "Si": [[0.93, 6.06, 7.2], [2.64, 9.42, 8.12], [11.17, 3.49, 8.61], [5.4, 10.45, 7.79], [5.88, 6.9, 1.8], [6.97, 0.89, 5.91], [8.26, 5.98, 6.62], [3.11, 4.04, 5.02], [0.96, 4.49, 2.79], [8.21, 8.73, 2.17], [8.25, 7.22, 9.34], [9.19, 3.45, 10.83], [7.94, 4.48, 1.85], [6.61, 8.79, 11.06], [2.85, 6.65, 9.33], [2.06, 9.22, 5.28], [5.87, 2.73, 0.94], [8.09, 9.64, 4.92], [4.81, 9.85, 1.64], [8.82, 2.96, 6.92], [10.93, 9.33, 1.46], [9.7, 3.18, 3.86]]}}, "density": {"method": "The volume that VASP's r²SCAN+rVV10 gave after the learned potential's quench.", "known_error": "It was 4% from the measured density (root mean square) in 45 oxide glasses and dense films.", "g_per_cm3": 5.24}, "thermal_conductivity": {"method": "Calculated by the harmonic theory of Allen and Feldman, in r²SCAN+rVV10 without spin, by our plane-wave PAW DFT code. That relaxed the cell's atoms again at its volume, to 0.003 eV/Å, and found its force constants by perturbation theory, at 500 eV and Γ. They were interpolated to 4×4×4 wavevectors, with the long-ranged forces of the Born charges. A mode's diffusivity sums its couplings to the others by the heat flux, and we gave that sum's delta function a Gaussian's standard deviation of 1.3 meV, which is four spacings of the lower half of the modes. The modes have Bose–Einstein statistics, and the structure is frozen at every temperature. Anharmonicity, the long free paths of sound waves, any electrons' heat and a film's interfaces are left out.", "known_error": "It usually reads low, and it failed its check on films. For about 55 bulk oxide glasses at room temperature, it gave a median 0.8 of the measured value, and 0.65 to 1.1 for eight in ten. About a quarter of those were measured as diffusivities, which we multiplied by our own heat capacities. For 19 oxide and nitride films the median was 0.8 too, but that range was 0.5 to 1.6, and it predicted the changes between one laboratory's films no better than assuming none. In–Zn and In–Ga–Zn oxides read 0.45 to 0.75, and no oxide of Hf or Zr could be checked. Other temperatures are nearly unchecked, and the cold values can be much lower still, as Si₃N₄'s was at 100 K.", "at_300_k_w_per_m_k": 0.51, "along_x_y_and_z_at_300_k_w_per_m_k": [0.534, 0.508, 0.489], "by_temperature_w_per_m_k": {"100 K": 0.271, "150 K": 0.361, "200 K": 0.426, "250 K": 0.474, "300 K": 0.51, "400 K": 0.561, "500 K": 0.593, "600 K": 0.614}}, "dielectric_response": {"method": "Perturbation theory in r²SCAN+rVV10 by our DFT code, on a shifted 2×2×2 mesh, with the ions' part from the harmonic modes at Γ. One soft mode can dominate that part in a cell.", "known_error": "These weren't themselves checked against measurements. In 356 oxide cells both constants were a median 2% above those of a method in VASP, whose static constant erred by about 25% against measured oxides. That one was 1.6 to 1.8 times too high for five of nine films with much La or Zr, and only 0.4 to 0.6 of the four highest measured constants, those of Nb₂O₅, SrTa₂O₆, LaLuO₃ and a bismuth borate.", "electronic_dielectric_constant": 3.31, "static_dielectric_constant": 10.5, "mean_born_charges_e": {"Bi": 3.74, "O": -1.96, "Si": 3.4}}, "run_times": ["r²SCAN+rVV10 relaxation, perturbation theory with a field and Allen–Feldman sums in our DFT code (101 atoms): 564 s on 16 vCPUs (AMD EPYC)."]}